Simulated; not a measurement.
{"formula": "SrYPt2As2", "space_group": "P6_3/mmc", "property": "optical response and colour of a metal", "method": {"name": "r²SCAN", "program": "dft", "known_error": "In our tests on 21 metals, its reflectance near 633 nm missed the measured one by 4 percentage points in the median, but by 19 to 28 in copper, TiN and AuAl₂, and in an earlier test by 38 in VN."}, "notes": ["The spectrum is that of independent particles, without local fields or spin–orbit coupling. The free electrons' damping isn't calculated, but taken as 0.1 eV. The transitions between bands are smeared by 0.1 eV, and their lifetimes, which would smooth peaks and dips, are left out.", "A reflectance is a flat surface's at normal incidence, and the colour is that of its mirror reflection in daylight. They and ε are means over polarisations. The film is free-standing and has that mean ε, and the sunlight is AM1.5G. The sphere is far smaller than the wavelength, and a value for a range is a mean over photon energy. The dip is the lowest clear local minimum from 390 to 750 nm, and its place is only rough.", "The lowest plasmon is taken as the first energy at which ε₁ rises through zero with an ε₂ under 2, or under 5 if that zero is sharp. The strongest peak of energy loss can lie far higher. Over 8 eV ε₁ often grazes zero, so the plasmon can be many eV wide, and another zero could have counted. Its energy hasn't been tested against measurement."], "structure": {"cell": {"a": 4.267, "c": 16.742}, "sites": [["Sr", "2b", 0, 0, 0.25], ["Y", "2a", 0, 0, 0], ["Pt", "4f", "1/3", "2/3", 0.1111], ["As", "4f", "1/3", "2/3", 0.6194]], "relaxed_in": "r²SCAN", "starting_structure": "a calculated one, made by putting other elements into a structure from the Materials Project or the Crystallography Open Database and relaxing it with the learned potential PET-OMat"}, "values": {"unscreened_plasma_energy_of_free_electrons_eV": 3.89, "least_unscreened_plasma_energy_over_polarisations_eV": 1.41, "polarisation_of_plasmon_and_onset": "across c", "lowest_plasmon_eV": 14.18, "interband_onset_eV": null, "reflectance_percent": {"450 nm": 29, "550 nm": 42, "633 nm": 46, "650 nm": 47}, "permittivity_at_633_nm": {"ε1": -1.3, "ε2": 10}, "dip_in_reflectance": {"wavelength_nm": 430, "reflectance_percent": 28}, "interband_ε2": {"0.5 eV": 21, "0.75 eV": 11, "1 eV": 19, "1.25 eV": 23, "1.5 eV": 18, "2 eV": 9.9, "3 eV": 6.1, "5 eV": 7.5}, "plasmonic_quality_−ε1/ε2_at_633_nm": 0.12, "colour_CIELAB": {"L*": 71, "a*": -1, "b*": 15, "C*": 15}, "sunlight_absorbed_by_an_opaque_piece_percent": 52, "daylight_through_a_10_nm_film_percent": 47, "width_of_hyperbolic_range_eV": 0.22, "absorption_of_a_small_sphere_in_water_um2_per_um3": {"400 to 700 nm": 21, "700 to 1350 nm": 6.0}, "mean_interband_ε2_from_800_to_2500_nm": 18}, "ground_state": {"method": "r²SCAN", "program": "dft", "energy_above_hull_meV_per_atom": 0, "magnetic_order": "none"}, "notes_on_the_results": {"notes": ["The free electrons' plasma energy is 3.89 eV (4.7 across c and 1.4 along c). The plasmon is given for light polarised across c, where the crystal conducts best. That polarisation's ε₁ first rises through zero at 0.91 eV, but with an ε₂ of 19 that is too damped to count as a plasmon. The lowest zero that is sharp, or has little loss, is the plasmon at 14.18 eV.", "Up to 8 eV, the mean ε₂ of the transitions between bands has local peaks of 28 at 0.4 eV, 25 at 1.2 eV and 10 at 3.7 eV. For light polarised across c, the ε₂ of the transitions between bands is already over 1 at 0.3 eV, the lowest energy that is looked at, so no onset is given. A clear window, in which it stays under 1 just above the plasmon, is looked for only where the plasmon lies under 5 eV.", "At 633 nm, by axis, ε is −4.5 + 12i across c and 5.2 + 7.3i along c. Depending on the polarisation, it reflects 54% across c and 30% along c, a contrast of 24 points.", "Between 0.5 and 5 eV, a small sphere of it in water absorbs with its most prominent peak at 2.53 eV, where its cross-section for each volume is 28 μm² per μm³ and ε is −1.1 + 6.6i for the polarisation that absorbs most. By 5 eV that cross-section has risen further, to 48. The sphere's plasmon needs ε₁ near −3.5 and a small ε₂.", "From 0.54 eV to 0.76 eV the crystal is hyperbolic: ε₁ is negative for one polarisation and positive for another, and in both larger in size than ε₂. The loss matters least at 0.55 eV, where ε is −50 + 39i across c and 5.2 + 3.9i along c. Its lower end is set by the positive ε₁, and just beyond it ε is 4.2 + 4.7i along c. Its upper end is set by the negative ε₁, and just beyond it ε is −18 + 19i across c."]}, "run_times": {"this_property": ["r²SCAN single point with independent-particle optics (12 atoms, 300 k-points, 203 bands, k·p interpolation between the k-points): 2.9 min on 4 vCPUs (Intel Xeon)."]}}